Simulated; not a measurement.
{"fragment": "Cl2", "formula": "Cl2", "face": "NiAl(100)", "about": "Part of a network of reactions for the thermal atomic layer deposition of NiAl on itself. The slab was cut from the crystal at rev-vdW-DF2's lattice (a = 2.881 Å), and is 8.6 Å thick, with its lowest 57% of atoms held and Al outermost. In rev-vdW-DF2 its surface energy is 26% above that of the lowest face that was tried, (110), at chemical potentials midway between those of the film's equilibria with its two neighbouring solids. In rev-vdW-DF2's tests of this slab with Cl, CO and an adatom, a finer k-mesh than the energies' moved an energy of adsorption by up to 0.02 eV (1.4%), a wider cell (where the site was the same) by 0.007 eV (0.4%), and more held layers by 0.03 eV (1.9%), where the percentages are of those energies' mean size.", "method": "Plane-wave PAW DFT. rev-vdW-DF2 made the structures and vibrations, from starts that learned potentials proposed, and r²SCAN+rVV10, optB88-vdW and RPBE are single points on those structures. optB88-vdW is close kin to rev-vdW-DF2, so their agreement shows little, and RPBE has no dispersion, so it binds large fragments too weakly. A star marks what is adsorbed. Each fragment is alone in its cell on a clean face, where a film that grows is crowded and rough. Energies are electronic, with no zero-point energy unless they say so. The slab is Al48Ni36, with its lowest 48 atoms held, in a cell of 1.00 nm² by 25 Å, with a dipole correction. Its k-mesh is 2×2 shifted for structures and 3×3 shifted for energies, which are extrapolated from a Gaussian smearing of 0.2 eV. Each energy had a search for lower electronic states. rev-vdW-DF2's also tested for a magnet, and the other methods have spin only where it found one. Free molecules and solids were relaxed in rev-vdW-DF2 too, in cells and meshes of their own, and each method has one cutoff for them and the slab. Atoms count as bonded within 1.22 times the sum of their covalent radii plus 0.1 Å, and hollows of different stacking aren't told apart. Wavenumbers are with the slab held still, so by the reduced mass the stretch of a bond to one of its atoms is too low, by up to about half where that atom is much the lighter.", "search": "The learned potential PET-MAD relaxed 40 starts, which were made by docking it at random sites. Another learned potential relaxed 48 more starts. DFT relaxed 2 of the proposed structures.", "known_errors": ["Against 9 binding energies of H, O and small molecules on Ru, Rh and Ir, derived from measurements, the mean absolute error was 0.33 eV (29% of the mean size) in rev-vdW-DF2, 0.49 (43%) in r²SCAN+rVV10, 0.33 (29%) in optB88-vdW and 0.29 (25%) in RPBE. In rev-vdW-DF2, all of them were too strong. RPBE's error is mostly that of NH₃ and two alkanes, which it binds too weakly or not at all. In rev-vdW-DF2, 7 differences between them of over 0.2 eV (0.61 on average) were 25% off, and 100% had the right sign. So rev-vdW-DF2 missed our pass mark (0.2 eV and 25%, with differences under 50% off and 85% right in sign). Trends between faces are barely tested. No measured case had a halogen, a precursor or a large ligand, or was on Mo or a compound.", "A random 75 early fragments were searched again, about three times as hard and from another seed. In rev-vdW-DF2 that found a state over 0.1 eV lower (3% of a mean formation energy) in 6 of them, by at most 0.8 eV. The larger ones among them had had about 50 to 65 starts on PET-MAD, where later ones have 112."], "first_starts_that_became_something_else_on_PET-MAD": {"2 Cl*": 40}, "outcome": "No minimum was found in which it stays whole. In rev-vdW-DF2 the lowest of its starts relaxed to 2 Cl*.", "run_times": ["a search for a fragment's poses with the learned potential PET-MAD (86 atoms): 177 s on 16 vCPUs (Intel Xeon).", "relaxations with a learned potential, and not DFT (86 atoms): 7 s on one shared H100.", "rev-vdW-DF2 relaxation of a slab, 3 runs (84 to 86 atoms): 53 to 95 s each on 16 vCPUs (AMD EPYC, Intel Xeon).", "rev-vdW-DF2 single point on a slab, with a search for lower electronic states, 2 runs (84 atoms): 25 to 516 s each on 16 vCPUs (AMD EPYC, Intel Xeon).", "r²SCAN+rVV10 single point on a slab, with a search for lower electronic states (84 atoms): 214 s on 16 vCPUs (Intel Xeon).", "optB88-vdW single point on a slab, with a search for lower electronic states (84 atoms): 37 s on 16 vCPUs (AMD EPYC).", "RPBE single point on a slab, with a search for lower electronic states (84 atoms): 58 s on 16 vCPUs (Intel Xeon)."]}